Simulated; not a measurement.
{"formula": "NaMg4As3", "space_group": "R-3m", "property": "band gap", "method": {"name": "HSE06, without phonons or spin–orbit coupling, but for the values that name the coupling", "program": "dft", "known_error": "In our tests on 150 semiconductors to which it gave 1 to 4 eV, HSE06 missed the measured gap by 0.3 eV on average, and was up to about 1 eV too narrow in ionic ones."}, "notes": ["In our tests on 16 gaps under 4 eV, HSE06 with the coupling was 0.2 eV narrower than measured on average, and it can be 1 eV narrower in an ionic crystal."], "values": {"band_gap_eV": 1.63, "gap_type": "direct", "valence_top_at": "Γ", "conduction_bottom_at": "Γ", "least_direct_gap_eV": 1.63, "band_gap_with_spin_orbit_eV": 1.55}, "structure": {"cell": {"a": 4.381, "c": 33.428}, "sites": [["Na", "3a", 0, 0, 0], ["Mg", "6c", 0, 0, 0.1999], ["Mg", "6c", 0, 0, 0.4052], ["As", "3b", 0, 0, 0.5], ["As", "6c", 0, 0, 0.2764]], "relaxed_in": "r²SCAN", "starting_structure": "a calculated one, made by putting other elements into a structure from the Materials Project or the Crystallography Open Database and relaxing it with the learned potential PET-OMat"}, "ground_state": {"method": "r²SCAN", "program": "dft", "energy_above_hull_meV_per_atom": 24, "band_gap_eV": 1.47, "magnetic_order": "none"}, "notes_on_the_results": {"notes": ["The gap with spin–orbit coupling is HSE06's, less the 0.08 eV that the coupling takes from the gap in r²SCAN on this structure."]}, "run_times": {"this_property": ["HSE06 single point with band energies (8 atoms, 100 k-points, bands at 2 k-points): 18 s on 16 vCPUs (AMD EPYC).", "r²SCAN+SOC single point with band energies (8 atoms, 64 k-points, with a search for the band edges over many further k-points): 7 s on 16 vCPUs (AMD EPYC).", "Together these used 6.7 vCPU-minutes.", "Of these, the runs added for a study of the band edges with spin–orbit coupling (methods run: r²SCAN+SOC) used 1.9 vCPU-minutes.", "A calculation may also rest on runs that weren't added for it."]}}